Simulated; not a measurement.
{"formula": "Mg2FeSbO6", "space_group": "R3", "property": "lattice thermal conductivity", "of": {"temperature_K": 600}, "method": {"name": "the phonons' Boltzmann equation with three-phonon, four-phonon and isotope scattering but none by spins, and wave-like tunnelling between branches, on forces from r²SCAN+U", "program": "The DFT code, phono3py 4.13 and FourPhonon 1.3, with our own scripts for the force constants", "known_error": "In our test of r²SCAN near 300 K on 44 crystals that are bonded in three dimensions, it lay typically 13% above single crystals' measured values and 50% above polycrystals', and one in ten was off by a factor of 2. None of those was a metal or a magnet, or held hydrogen."}, "notes": ["The crystal is taken as perfectly ordered, and any mixing of its elements on one kind of site, as in a solid solution, would usually lower the conductivity, and greatly if their masses differ widely.", "The conductivity is a mean over directions, for the perfect lattice as it is at 0 K, whether or not that survives to this temperature.", "The force constants were fitted to the forces in 70 randomly displaced supercells, with Born charges found by perturbation theory with PBEsol+U, on the crystal as relaxed in that.", "The strongest bonds set the cubic forces' share, which says little of a loosely held atom.", "The carriers' medians are weighted by the heat that each mode carries, and that of the free path needn't be the product of the other two. These medians follow whichever modes still carry the heat, so more scattering can raise them.", "Branches are counted from the lowest at each wavevector.", "The phonons' mesh has 1,089 wavevectors, and a listed mode's share of the heat is that of all its equivalent wavevectors together. The modes nearest Γ also stand for the longer waves that the mesh misses, so their shares, and those of the lowest frequencies, depend on the mesh.", "Tunnelling between branches is in the conductivity, and is left out of the shares of the heat and of the medians. Tunnelling isn't calculated again for any figure in grains, with one isotope or without four-phonon scattering.", "The grains' walls are taken to scatter every phonon.", "The heat capacity and the diffusivity too are the vibrations' alone.", "Wavevectors q are in the reciprocal axes of the conventional cell.", "The values leave out spin–orbit coupling.", "The remaining notes are on the crystal's structure and ground state.", "In our tests on oxides, the gap in r²SCAN with a U missed measured ones by 0.5 eV on average, and was about as often too wide as too narrow.", "r²SCAN+U can choose the wrong magnetic order, or give one to a crystal that really has none."], "values": {"conductivity_W_per_m_K": 5.6, "conductivity_by_axis_W_per_m_K": {"a": 5.5, "b": 5.5, "c": 5.8}, "isotopically_pure_conductivity_W_per_m_K": 5.6, "conductivity_in_100_nm_grains_W_per_m_K": 4.1, "lattice_thermal_diffusivity_mm2_per_s": 1.6, "isochoric_heat_capacity_MJ_per_m3_K": 3.6, "heat_carriers": {"median_free_path_nm": 28, "median_speed_km_per_s": 4.1, "median_lifetime_ps": 5.8, "percent_of_heat_capacity_that_carries_half_the_heat": 0.52}, "frequency_below_which_heat_is_carried_cm-1": {"50%": 83, "90%": 167}, "percent_of_heat_by_frequency_cm-1": {"0 to 50": 20, "50 to 100": 40, "100 to 150": 27, "150 to 200": 4, "200 to 250": 2, "250 to 300": 1, "over 300": 5}, "percent_of_heat_by_branch": {"1": 23, "2": 38, "3": 29, "4": 1, "5": 1, "6": 2, "7 to 30": 6}, "modes_that_carry_the_most_heat": [{"branch": 3, "at": "q = (1/11, 0, 0)", "equivalent_wavevectors": 6, "frequency_cm-1": 54, "speed_km_per_s": 7.8, "lifetime_ps": 19, "percent_of_heat": 7.7}, {"branch": 2, "at": "q = (1/11, 0, 1/3)", "equivalent_wavevectors": 6, "frequency_cm-1": 46, "speed_km_per_s": 4.3, "lifetime_ps": 45, "percent_of_heat": 5.8}, {"branch": 2, "at": "q = (1/11, 0, 0)", "equivalent_wavevectors": 6, "frequency_cm-1": 30, "speed_km_per_s": 4.3, "lifetime_ps": 27, "percent_of_heat": 3.5}, {"branch": 3, "at": "q = (0, 0, 1/3)", "equivalent_wavevectors": 2, "frequency_cm-1": 61, "speed_km_per_s": 7.4, "lifetime_ps": 20, "percent_of_heat": 3.4}, {"branch": 1, "at": "q = (0, 1/11, 1/3)", "equivalent_wavevectors": 6, "frequency_cm-1": 45, "speed_km_per_s": 4.2, "lifetime_ps": 25, "percent_of_heat": 3.1}, {"branch": 1, "at": "q = (1/11, 0, 0)", "equivalent_wavevectors": 6, "frequency_cm-1": 28, "speed_km_per_s": 4.3, "lifetime_ps": 21, "percent_of_heat": 2.7}, {"branch": 2, "at": "q = (0, 1/11, 1/3)", "equivalent_wavevectors": 6, "frequency_cm-1": 47, "speed_km_per_s": 4.4, "lifetime_ps": 18, "percent_of_heat": 2.4}, {"branch": 3, "at": "q = (1/11, 0, 1/3)", "equivalent_wavevectors": 6, "frequency_cm-1": 81, "speed_km_per_s": 7.2, "lifetime_ps": 6.0, "percent_of_heat": 2.2}], "heat_capacity_weighted_anharmonic_linewidth_percent_of_frequency": 2.8, "cubic_forces_at_classical_thermal_displacements_percent_of_harmonic": 20, "four_phonon_percent_of_heat_carrying_phonons_scattering": 7, "tunnelling_percent_of_conductivity": 10}, "structure": {"cell": {"a": 5.149, "c": 13.812}, "sites": [["Mg", "3a", 0, 0, 0], ["Mg", "3a", 0, 0, 0.4956], ["Fe", "3a", 0, 0, 0.2104], ["Sb", "3a", 0, 0, 0.7038], ["O", "9b", 0.0385, 0.3514, 0.7719], ["O", "9b", 0.042, 0.6814, 0.2741]], "relaxed_in": "r²SCAN+U (U = 2.5 eV on Fe)", "starting_structure": "a calculated one from the Alexandria database"}, "ground_state": {"method": "r²SCAN+U", "program": "dft", "energy_above_hull_meV_per_atom": 16, "magnetic_order": "antiferromagnetic"}, "notes_on_the_results": {"notes": ["The forces are those of its antiferromagnetic order at 0 K. Its spins then have less symmetry than the crystal, so the fit averages the force constants over their domains, and misses the harmonic forces by 0.5%. Heat that the spins carry is left out, and so is their scattering of phonons. In our test at 300 K, MnF₂, MnO and MnTe, and NiO and Fe₂O₃ with a U, came out at 0.7 to 1.4 times their measured conductivities, but Cr₂O₃ at 3.4 times.", "The conductivity would be 7% higher without four-phonon scattering, and unchanged in the relaxation-time approximation.", "Our own correction for the longest sound waves, which phono3py's mesh samples poorly, gives 13% of the conductivity.", "A separate calculation of its harmonic spectrum, by frozen waves, found no imaginary mode at its own wavevectors."]}, "run_times": {"this_property": ["Drawing of randomly displaced supercells: 2 s on 4 vCPUs (AMD EPYC).", "r²SCAN+U single point, 74 runs (spin-polarised): from 26 s (60 atoms, 6 k-points) to 5.3 min (100 atoms, 6 k-points) on 16 vCPUs, summing to 1.7 h.", "PBEsol+U single point (20 atoms, 54 k-points, spin-polarised): 28 s on 4 vCPUs (Intel Xeon).", "PBEsol+U single point (20 atoms, 192 k-points, spin-polarised): 67 s on 16 vCPUs (Intel Xeon).", "PBEsol+U relaxation (20 atoms, 54 k-points, spin-polarised, 6 steps): 2.2 min on 16 vCPUs (Intel Xeon).", "PBEsol+U single point with band energies, 2 runs (20 atoms, 192 k-points, spin-polarised): 71 s (bands at 29 k-points) and 2.5 min (bands at 133 k-points) on 16 vCPUs.", "PBEsol+U DFPT permittivity and Born charges with their ground state (20 atoms, 72 k-points, 288-point k-mesh for the field's response in a reduced basis, spin-polarised): 7.8 min on 16 vCPUs (AMD EPYC).", "phono3py and FourPhonon, phonon Boltzmann transport with three-phonon scattering and randomly sampled four-phonon processes, after a fit of force constants to given forces (10 atoms, 1,089 three-phonon q-points): 4.1 min on 16 vCPUs (AMD EPYC).", "Together these used 32 vCPU-hours."]}}